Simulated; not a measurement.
{"material": "amorphous SiO₂/largely crystalline HfO₂ with an oxide layer of 50% Nb and 50% Y", "family": "dipole layers between amorphous silica and largely crystalline hafnia", "design": {"dopant": "Nb", "codopant": "Y", "share": 50}, "added_cations_1e14_per_cm2": {"Nb": 3.63, "Y": 3.63}, "method": "Learned potentials made this structure. NEP89 quenched the two films, and PET-MAD relaxed them, and then, with every mass set to 25 u, melted the middle of the stack at 5000 K, held it at 3200 K for 4.5 ps, cooled it to 1400 K in 9 ps and then to 100 K, and relaxed it. r²SCAN at 500 eV (PAW, Γ point, dipole correction) then relaxed it for up to 12 steps, towards 0.12 eV/Å. Atoms tagged 0 stayed where the potentials put them, and those tagged 2 moved as one body. The undoped stacks' and crystalline oxides' values were calculated beforehand in the DFT code, with the same PAW files. A threshold shift is the vacuum step of a blank, which is the same stack with a layer of HfO₂, less this stack's.", "check_against_measurements": "This method missed its check: for six elements, differences between mean shifts were 0.32 V off, where 0.25 was allowed and predicting no change gives 0.44. That supports a large change's direction, and not its size. The other quantities are unchecked. No measured shift was compared for Nb. Measured with Y alone, in other stacks: −0.14 V for 0.1 nm of its oxide, and −0.22 V for 0.7 nm (Zheng et al., IEEE Transactions on Electron Devices, 2022).", "limits": "There is no silicon channel, gate metal or fixed charge, and the layer was put at the interface by hand. The potentials have no explicit long-range electrostatics. PET-MAD's energies favour large dipoles more than r²SCAN's do, so it probably exaggerates differences between layers. The slab's free faces can set its gap. The melt's height is fixed by an assumed volume for each oxide, which the added thickness mostly repeats.", "note": "This is one small glass. Its step scatters from glass to glass by 0.6 to 1.2 V, depending on the layer, so only the mean of many is a prediction. A state's shares are as the DFT code divides it among the atoms, and another division would give other shares.", "zero_of_the_shifts": "The blank only adds HfO₂ to HfO₂, which should shift nothing, yet its vacuum step lies 0.26 ± 0.05 V from that of the stack with no layer, for an unknown cause. So the zero of these shifts is unsure by about that much, and those from the blank were mostly more negative than the measured ones. This layer's mean shift is negative from the blank and positive from the stack with no layer, so the calculation doesn't show which way it moves a threshold.", "threshold_shift_of_all_cells_V": {"mean": -0.158, "standard_error": 0.061, "cells": 126, "mean_from_the_stack_with_no_layer": 0.104}, "r2SCAN": {"vacuum_step_hafnia_less_silica_eV": -1.462, "slab_gap_eV": 3.208, "highest_filled_state_shares": {"Si": 0.03, "O": 0.94, "Hf": 0.0, "Y": 0.02, "Nb": 0.01}, "lowest_empty_state_shares": {"Si": 0.0, "O": 0.31, "Hf": 0.05, "Y": 0.0, "Nb": 0.64}, "threshold_shift_V": -0.37, "largest_force_left_eV_per_angstrom": 0.096, "dopants": {"Nb": {"effective_coordination_number": 5.11, "oxygen_bond_angstrom": 1.954, "share_of_its_oxygens_on_Si": 0.17, "share_of_its_oxygens_on_Hf": 0.67}, "Y": {"effective_coordination_number": 6.03, "oxygen_bond_angstrom": 2.292, "share_of_its_oxygens_on_Si": 0.38, "share_of_its_oxygens_on_Hf": 0.52}}, "Si_O_Si_bridges": 43, "oxygens_on_one_Si": 10, "O_O_bonds": 0}, "structure_from_the_learned_potentials": {"cell_angstrom": [10.5, 10.5, 29.0], "elements": "Si O O O O Si O Si O O O O O O O O Si O O O O Si Si O Si Si Si Si O O O O O O O O O Si O O O Si Si O O O Si O Si Si Si Si O O Si O O O O O O O Si Si O O Si Si O Si O O Hf O O O Hf O O Hf O Hf Hf Hf O O O Hf Hf Hf O O O O O O O O O O O Hf O Hf Hf O O O Hf Hf O Hf O Hf O O O O O Hf Hf O O O O O Hf O O O O Hf Hf O Hf O O O O O O O Hf Hf O O O Y O O Y Nb O O O Y O O O O O O Nb Y O Nb O Nb", "tags": "111110011001101000000000011101110111111111001001100110110110101100000001212111111121211212121212122122221121111111212222212221112212211122221222111111111111111111111111", "positions_angstrom": [[1.651, 9.634, 11.174], [5.91, 4.126, 11.341], [8.348, 9.802, 12.896], [1.547, 0.073, 9.906], [4.092, 10.469, 10.266], [8.188, 0.898, 6.679], [1.486, 5.811, 5.03], [4.297, 0.17, 11.868], [1.37, 6.456, 12.316], [5.612, 6.841, 7.027], [10.018, 4.666, 8.289], [8.261, 3.37, 10.216], [0.51, 7.839, 14.605], [2.063, 1.444, 7.65], [8.496, 8.568, 10.444], [3.98, 1.221, 5.701], [5.26, 0.381, 6.272], [0.76, 6.857, 7.345], [5.217, 0.581, 7.873], [10.128, 4.132, 5.783], [8.543, 2.496, 7.006], [6.962, 6.324, 7.825], [1.515, 7.2, 5.939], [6.756, 0.891, 5.867], [4.861, 9.972, 8.981], [2.198, 6.632, 10.91], [9.638, 2.523, 10.613], [8.154, 7.428, 11.637], [9.312, 0.175, 5.705], [4.158, 3.627, 13.535], [8.037, 5.889, 11.053], [3.723, 6.424, 11.318], [3.102, 7.544, 6.153], [0.36, 9.63, 12.128], [5.167, 9.63, 12.696], [2.713, 10.285, 12.268], [6.262, 9.442, 9.595], [0.106, 3.667, 13.333], [4.745, 1.717, 11.925], [10.403, 1.843, 9.272], [6.565, 5.336, 9.084], [5.348, 3.101, 12.495], [1.259, 4.335, 5.744], [4.125, 8.691, 8.288], [1.579, 5.77, 9.646], [7.865, 5.227, 6.96], [2.407, 1.551, 6.02], [9.41, 7.273, 12.647], [0.208, 6.74, 13.391], [0.943, 5.465, 8.166], [9.067, 4.085, 7.038], [7.738, 9.108, 9.07], [8.506, 2.638, 16.653], [0.387, 9.993, 7.569], [9.657, 0.115, 12.695], [9.417, 3.125, 14.305], [1.448, 0.438, 5.324], [9.357, 1.26, 11.587], [6.673, 2.805, 13.36], [7.754, 7.709, 8.258], [10.436, 3.524, 11.708], [8.077, 10.421, 8.024], [7.205, 4.651, 10.435], [3.018, 2.792, 14.438], [0.643, 8.482, 5.387], [5.111, 9.277, 5.948], [0.287, 9.986, 5.946], [4.492, 8.036, 6.831], [2.027, 2.975, 5.286], [0.948, 0.635, 8.57], [1.867, 4.512, 7.247], [1.582, 3.096, 13.732], [8.462, 9.713, 22.431], [5.416, 9.973, 15.821], [4.581, 9.706, 23.918], [3.011, 3.005, 16.057], [9.891, 0.935, 19.749], [5.903, 9.554, 20.096], [10.346, 0.558, 14.138], [9.614, 4.34, 16.16], [3.148, 6.404, 16.459], [4.875, 7.808, 19.703], [0.627, 0.951, 23.528], [1.98, 9.679, 18.444], [7.346, 0.964, 22.148], [5.8, 5.894, 19.123], [3.4, 1.329, 18.205], [5.878, 0.959, 23.542], [4.33, 8.189, 16.24], [3.219, 6.197, 22.437], [3.299, 9.82, 20.131], [1.772, 9.699, 23.956], [0.878, 7.868, 17.784], [4.581, 6.2, 23.919], [3.497, 6.261, 20.355], [1.773, 6.196, 23.956], [7.818, 0.966, 15.074], [7.026, 6.212, 23.97], [1.776, 2.698, 23.955], [8.669, 6.256, 20.385], [4.631, 4.456, 21.954], [0.629, 7.95, 23.533], [4.627, 0.954, 21.956], [0.628, 4.449, 23.532], [1.805, 2.747, 17.802], [8.756, 2.637, 20.298], [4.584, 2.708, 23.911], [0.944, 4.9, 17.036], [4.41, 1.039, 16.448], [10.014, 7.709, 19.769], [8.798, 4.837, 18.022], [4.66, 0.797, 19.804], [0.648, 3.225, 19.367], [9.671, 4.471, 19.784], [9.874, 0.963, 21.944], [4.051, 2.681, 20.328], [9.878, 7.958, 21.949], [4.631, 7.949, 21.959], [9.831, 9.713, 23.902], [5.878, 4.459, 23.544], [8.464, 6.212, 22.437], [6.006, 8.194, 17.932], [7.349, 7.961, 22.152], [7.027, 2.71, 23.964], [7.024, 9.71, 23.961], [8.522, 9.866, 20.244], [4.471, 4.609, 19.868], [5.876, 7.333, 15.274], [2.1, 0.949, 22.14], [9.832, 6.207, 23.91], [3.05, 4.446, 18.471], [8.462, 2.713, 22.433], [3.217, 9.7, 22.439], [0.403, 10.0, 16.383], [7.296, 9.741, 18.567], [0.662, 6.069, 19.56], [9.876, 4.461, 21.948], [2.105, 7.948, 22.147], [7.349, 4.466, 22.153], [2.101, 4.448, 22.142], [8.897, 0.491, 17.961], [9.834, 2.709, 23.904], [5.88, 7.956, 23.546], [3.217, 2.701, 22.434], [1.975, 8.207, 10.559], [8.725, 8.033, 18.178], [5.91, 0.761, 18.205], [7.247, 6.363, 17.238], [3.397, 8.262, 14.442], [3.389, 1.18, 14.505], [4.739, 7.319, 12.977], [7.169, 2.875, 15.191], [9.295, 6.468, 16.077], [2.978, 9.859, 16.578], [5.616, 2.61, 16.073], [1.901, 9.878, 14.537], [0.35, 2.385, 16.409], [0.033, 5.214, 14.017], [6.827, 7.626, 12.526], [1.035, 0.962, 18.553], [7.533, 4.693, 15.614], [0.526, 9.47, 19.873], [9.95, 8.191, 16.346], [6.88, 9.336, 14.267], [8.48, 9.205, 15.913], [2.1, 6.079, 17.898], [3.397, 7.955, 18.36], [9.494, 0.977, 16.028]]}, "structure_after_r2SCAN": {"cell_angstrom": [10.5, 10.5, 29.0], "elements": "Si O O O O Si O Si O O O O O O O O Si O O O O Si Si O Si Si Si Si O O O O O O O O O Si O O O Si Si O O O Si O Si Si Si Si O O Si O O O O O O O Si Si O O Si Si O Si O O Hf O O O Hf O O Hf O Hf Hf Hf O O O Hf Hf Hf O O O O O O O O O O O Hf O Hf Hf O O O Hf Hf O Hf O Hf O O O O O Hf Hf O O O O O Hf O O O O Hf Hf O Hf O O O O O O O Hf Hf O O O Y O O Y Nb O O O Y O O O O O O Nb Y O Nb O Nb", "tags": "111110011001101000000000011101110111111111001001100110110110101100000001212111111121211212121212122122221121111111212222212221112212211122221222111111111111111111111111", "positions_angstrom": [[1.729, 9.616, 11.093], [5.96, 4.191, 11.271], [8.452, 9.77, 12.748], [1.548, 0.144, 9.919], [4.048, 10.471, 10.219], [8.188, 0.898, 6.679], [1.486, 5.811, 5.03], [4.329, 0.196, 11.802], [1.549, 6.516, 12.231], [5.612, 6.841, 7.027], [10.018, 4.666, 8.289], [8.256, 3.344, 10.123], [0.626, 7.842, 14.452], [2.063, 1.444, 7.65], [8.575, 8.587, 10.369], [3.98, 1.221, 5.701], [5.26, 0.381, 6.272], [0.76, 6.857, 7.345], [5.217, 0.581, 7.873], [10.128, 4.132, 5.783], [8.543, 2.496, 7.006], [6.962, 6.324, 7.825], [1.515, 7.2, 5.939], [6.756, 0.891, 5.867], [4.861, 9.972, 8.981], [2.311, 6.654, 10.79], [9.656, 2.531, 10.486], [8.26, 7.412, 11.517], [9.312, 0.175, 5.705], [4.238, 3.663, 13.375], [8.145, 5.879, 10.917], [3.844, 6.426, 11.119], [3.102, 7.544, 6.153], [0.431, 9.568, 12.029], [5.252, 9.654, 12.554], [2.762, 10.265, 12.208], [6.268, 9.444, 9.596], [0.194, 3.666, 13.118], [4.749, 1.752, 11.756], [10.388, 1.846, 9.155], [6.542, 5.339, 9.056], [5.402, 3.101, 12.346], [1.259, 4.335, 5.744], [4.125, 8.691, 8.288], [1.604, 5.76, 9.621], [7.865, 5.227, 6.96], [2.407, 1.551, 6.02], [9.531, 7.228, 12.499], [0.336, 6.742, 13.255], [0.943, 5.465, 8.166], [9.067, 4.085, 7.038], [7.743, 9.119, 9.045], [8.579, 2.678, 16.413], [0.387, 9.993, 7.569], [9.748, 0.098, 12.543], [9.491, 3.126, 14.064], [1.448, 0.438, 5.324], [9.446, 1.266, 11.472], [6.743, 2.696, 13.133], [7.754, 7.709, 8.258], [10.487, 3.565, 11.502], [8.077, 10.421, 8.024], [7.255, 4.656, 10.355], [3.084, 2.804, 14.217], [0.643, 8.482, 5.387], [5.111, 9.277, 5.948], [0.287, 9.986, 5.946], [4.492, 8.036, 6.831], [2.027, 2.975, 5.286], [0.948, 0.635, 8.57], [1.867, 4.512, 7.247], [1.668, 3.066, 13.461], [8.544, 9.724, 22.12], [5.489, 9.952, 15.586], [4.663, 9.717, 23.606], [3.054, 3.044, 15.816], [9.977, 0.961, 19.461], [5.99, 9.57, 19.809], [10.447, 0.574, 13.963], [9.693, 4.383, 15.887], [3.225, 6.39, 16.217], [4.958, 7.829, 19.414], [0.709, 0.962, 23.217], [2.034, 9.673, 18.179], [7.428, 0.975, 21.837], [5.87, 5.899, 18.797], [3.493, 1.342, 17.925], [5.96, 0.97, 23.23], [4.395, 8.18, 16.012], [3.301, 6.208, 22.126], [3.391, 9.828, 19.842], [1.854, 9.71, 23.644], [0.942, 7.853, 17.544], [4.663, 6.211, 23.608], [3.583, 6.264, 20.037], [1.855, 6.207, 23.644], [7.914, 0.974, 14.863], [7.108, 6.223, 23.658], [1.858, 2.708, 23.644], [8.74, 6.269, 20.078], [4.713, 4.467, 21.642], [0.711, 7.96, 23.221], [4.709, 0.965, 21.645], [0.71, 4.46, 23.22], [1.896, 2.75, 17.554], [8.795, 2.653, 19.991], [4.666, 2.719, 23.599], [1.001, 4.931, 16.793], [4.509, 1.029, 16.192], [10.103, 7.706, 19.497], [8.866, 4.874, 17.724], [4.744, 0.812, 19.509], [0.7, 3.225, 19.091], [9.725, 4.477, 19.482], [9.956, 0.974, 21.633], [4.107, 2.691, 20.024], [9.96, 7.968, 21.637], [4.713, 7.959, 21.648], [9.913, 9.723, 23.591], [5.96, 4.47, 23.232], [8.546, 6.223, 22.126], [6.087, 8.203, 17.664], [7.431, 7.971, 21.84], [7.109, 2.721, 23.652], [7.106, 9.721, 23.649], [8.6, 9.888, 19.95], [4.568, 4.618, 19.568], [5.943, 7.29, 15.074], [2.182, 0.96, 21.829], [9.914, 6.218, 23.599], [3.126, 4.434, 18.2], [8.544, 2.724, 22.121], [3.299, 9.711, 22.127], [0.458, 9.984, 16.184], [7.378, 9.748, 18.277], [0.748, 6.064, 19.312], [9.958, 4.472, 21.636], [2.186, 7.958, 21.836], [7.431, 4.477, 21.842], [2.182, 4.459, 21.831], [8.978, 0.521, 17.695], [9.916, 2.72, 23.593], [5.962, 7.967, 23.235], [3.299, 2.711, 22.122], [2.077, 8.225, 10.421], [8.811, 8.04, 17.925], [6.008, 0.767, 17.913], [7.286, 6.367, 16.92], [3.494, 8.247, 14.221], [3.484, 1.2, 14.278], [4.839, 7.256, 12.807], [7.248, 2.882, 14.956], [9.33, 6.496, 15.772], [3.054, 9.865, 16.331], [5.678, 2.624, 15.815], [1.963, 9.842, 14.364], [0.429, 2.412, 16.16], [0.172, 5.197, 13.84], [6.927, 7.595, 12.399], [1.126, 0.97, 18.281], [7.591, 4.707, 15.317], [0.593, 9.488, 19.596], [9.981, 8.203, 16.149], [6.948, 9.314, 14.062], [8.494, 9.203, 15.734], [2.18, 6.075, 17.661], [3.47, 7.971, 18.087], [9.583, 1.018, 15.798]]}, "run_times": ["melt and quench of 2 cells with the learned potential PET-MAD, 64 runs (168 atoms): 2,430 to 6,181 s each on 4 vCPUs (AMD EPYC, Intel Xeon).", "r²SCAN relaxation, 128 runs (168 atoms): 105 to 1,023 s each on 16 vCPUs (AMD EPYC, Intel Xeon).", "HSE06 single point, 4 runs (168 atoms): 433 to 1,474 s each on 16 vCPUs (AMD EPYC, Intel Xeon)."]}